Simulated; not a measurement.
{"formula": "Zr6Rh5Cu", "space_group": "Immm", "property": "optical response and colour of a metal", "method": {"name": "r²SCAN", "program": "dft", "known_error": "In our tests on 21 metals, its reflectance near 633 nm missed the measured one by 4 percentage points in the median, but by 19 to 28 in copper, TiN and AuAl₂, and in an earlier test by 38 in VN."}, "notes": ["The spectrum is that of independent particles, without local fields or spin–orbit coupling. The free electrons' damping isn't calculated, but taken as 0.1 eV. The transitions between bands are smeared by 0.1 eV, and their lifetimes, which would smooth peaks and dips, are left out.", "A reflectance is a flat surface's at normal incidence, and the colour is that of its mirror reflection in daylight. They and ε are means over polarisations. The film is free-standing and has that mean ε, and the sunlight is AM1.5G. The sphere is far smaller than the wavelength, and a value for a range is a mean over photon energy. The dip is the lowest clear local minimum from 390 to 750 nm, and its place is only rough.", "The lowest plasmon is taken as the first energy at which ε₁ rises through zero with an ε₂ under 2, or under 5 if that zero is sharp. The strongest peak of energy loss can lie far higher. Over 8 eV ε₁ often grazes zero, so the plasmon can be many eV wide, and another zero could have counted. Its energy hasn't been tested against measurement."], "values": {"unscreened_plasma_energy_of_free_electrons_eV": 4.63, "least_unscreened_plasma_energy_over_polarisations_eV": 4.28, "polarisation_of_plasmon_and_onset": "along b", "lowest_plasmon_eV": 11.8, "interband_onset_eV": null, "reflectance_percent": {"450 nm": 34, "550 nm": 41, "633 nm": 59, "650 nm": 61}, "permittivity_at_633_nm": {"ε1": -6.2, "ε2": 10}, "dip_in_reflectance": {"wavelength_nm": 470, "reflectance_percent": 34}, "interband_ε2": {"0.5 eV": 100, "0.75 eV": 48, "1 eV": 30, "1.25 eV": 22, "1.5 eV": 17, "2 eV": 9.4, "3 eV": 9.9, "5 eV": 12}, "plasmonic_quality_−ε1/ε2_at_633_nm": 0.62, "colour_CIELAB": {"L*": 72, "a*": 11, "b*": 12, "C*": 16}, "sunlight_absorbed_by_an_opaque_piece_percent": 38, "daylight_through_a_10_nm_film_percent": 45, "width_of_hyperbolic_range_eV": 0.0, "absorption_of_a_small_sphere_in_water_um2_per_um3": {"400 to 700 nm": 20, "700 to 1350 nm": 5.0}, "mean_interband_ε2_from_800_to_2500_nm": 37}, "structure": {"cell": {"a": 4.606, "b": 6.61, "c": 13.894}, "sites": [["Zr", "4g", 0, 0.2493, 0], ["Zr", "8l", 0, 0.2505, 0.334], ["Rh", "2b", 0, 0.5, 0.5], ["Rh", "4i", 0, 0, 0.1714], ["Rh", "4j", 0.5, 0, 0.3371], ["Cu", "2c", 0.5, 0.5, 0]], "relaxed_in": "r²SCAN", "starting_structure": "a calculated one from the Alexandria database"}, "ground_state": {"method": "r²SCAN", "program": "dft", "energy_above_hull_meV_per_atom": 74, "magnetic_order": "none"}, "notes_on_the_results": {"notes": ["The free electrons' plasma energy is 4.63 eV (4.5 along a, 5.0 along b and 4.3 along c). The plasmon is given for light polarised along b, where the crystal conducts best. That polarisation's ε₁ first rises through zero at 2.26 eV, but with an ε₂ of 7.7 that is too damped to count as a plasmon. The lowest zero that is sharp, or has little loss, is the plasmon at 11.80 eV.", "Up to 8 eV, the mean ε₂ of the transitions between bands has a local peak of 19 at 4.1 eV. For light polarised along b, the ε₂ of the transitions between bands is already over 1 at 0.3 eV, the lowest energy that is looked at, so no onset is given. A clear window, in which it stays under 1 just above the plasmon, is looked for only where the plasmon lies under 5 eV.", "Between 0.5 and 5 eV, a small sphere of it in water absorbs with its most prominent peak at 2.20 eV, where its cross-section for each volume is 27 μm² per μm³ and ε is −2.3 + 8.3i for the polarisation that absorbs most. By 5 eV that cross-section has risen further, to 44. The sphere's plasmon needs ε₁ near −3.5 and a small ε₂.", "From 4.14 eV to 4.22 eV, ε₁ is negative for one polarisation and positive for another, and that is the widest of several such stretches. But to count as hyperbolic it has to be larger in size than ε₂ in both, and no such range is 0.05 eV wide. Within that stretch it comes nearest at 4.18 eV, where ε is −0.27 + 20i along a, 0.84 + 19i along b and −0.80 + 19i along c."]}, "run_times": {"this_property": ["r²SCAN single point with independent-particle optics (12 atoms, 320 k-points, 160-point k-mesh for the optics, 209 bands, k·p interpolation between the k-points): 2.9 min on 4 vCPUs (Intel Xeon)."]}}